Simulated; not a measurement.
{"property": "capture of carriers at a defect's level", "host": "α-Al₂O₃", "formula": "Al2O3", "space_group": "R-3c", "defect": "an interstitial H", "symbol": "H_i", "level": "(0/-1)", "series": ["Capture at the levels of H_i in α-Al₂O₃", "Capture at the (0/-1) level of H_i in α-Al₂O₃, alone and with a neighbouring defect", "Capture at the (0/-1) level of interstitials in α-Al₂O₃", "Capture at the (0/-1) level of interstitial H, in several hosts"], "method": "Every value is calculated by DFT, and not measured, in our plane-wave PAW DFT code. Each is under its method's name: the screened hybrid HSE06; DD-r²SCAN, which is r²SCAN with a share of 1/ε∞ = 0.322 of unscreened exact exchange; the middle-range hybrid HISS; or plain r²SCAN, whose gap is too narrow. The cell has 190 sites, on r²SCAN's lattice, with one mean-value k-point and smooth cutoffs centred on 510 eV (HSE06 and HISS) and 540 eV (DD-r²SCAN and r²SCAN). Each charge's start came from a search of many sites, shapes and spins in r²SCAN and HSE06, on an earlier build. HSE06 relaxed those starts. To find two states that a downhill path joins, one charge's structure is then given the other charge and relaxed. Each method relaxed both states at those spins, and followed each along the line through the minima, with closed shells kept unpolarised. Lower electronic states were searched for at both minima's structures, and not at the other points. The points take a looser SCF tolerance than the default, which moved a test's energy by under 0.2 meV. Where the carrier leaves its orbital on the defect, the difference of the two curves is extended as a straight line. Levels have Kumagai and Oba's correction (Phys. Rev. B 89, 195205), and count from that method's own band edges. The ions beyond the cell are added, as a second vibration that a point charge displaces, to the relaxation energies, Huang–Rhys factors, light, barriers and cross-sections. Cross-sections follow Alkauskas, Yan and Van de Walle (Phys. Rev. B 90, 075202), on each method's anharmonic curves. All take HSE06's electron–phonon coupling with the bands within 26 meV of the edge, uncorrected for the cell's charge, and a point charge's Sommerfeld factor at HSE06's harmonic mean mass. That analysis is by our own code. There is no spin–orbit coupling, dispersion term, vibrational entropy or narrowing of the gap by vibrations.", "lab_check": {"result": "This kind missed most of the marks that were set before it was compared with measurements. Only its levels passed. The figures are HSE06's, mostly for Si, Ge and GaN, and no gate oxide or silicon nitride was checked.", "levels": "Passed in HSE06 and DD-r²SCAN, and missed in the other two. 55 of 57 were found, and missed by 0.13 eV on average (10% of the gap), and by up to 0.67. DD-r²SCAN's missed by 0.13, HISS's by 0.18 and r²SCAN's by 0.28. Differences within a host missed by 0.14 eV, which is 90% of their mean size, though those over 0.2 eV had the right sign in 93% of pairs. The only three in oxides (Ga₂O₃ and ZnO) were all about 0.4 eV too shallow (34 to 71% of their depth). HSE06's gaps of GaN and AlN are 8% too narrow, and the other hybrids' 5 to 16% too wide. Oxides' gaps may be further off.", "relaxation_energies": "Missed. 20 were too large by 0.17 eV on average (53% of the measured mean), as an offset and not a factor, and the other hybrids' were larger still. In GaN about 0.07 eV of that comes from how the measured ones are defined. Changes within a host were good to 28%, and those over 0.1 eV had the right sign in 96% of pairs. Ten phonon energies were 37% too low, largely as they leave out the ions beyond the cell.", "light": "Missed. All 16 energies were too low, by 0.45 eV on average (17%; DD-r²SCAN's missed by 12% and HISS's by 11%) and by up to 1.3 in ZnO, though changes over 0.2 eV within a host all had the right sign. Ten widths in GaN were within 11% on average, but their order was unreliable.", "cross_sections": "Missed badly. 30 of 44 got a value. The 16 that release under three times their relaxation energy were off by a median factor of 10, and by up to 10⁵. The other 14 were off by a median factor of about 6,000, and by up to 10¹⁰ or more, nearly all too low, as were all 7 at attractive centres.", "barriers": "Missed. The cross-sections' own had a value for only 11, which missed by 0.02 eV on average, or as much as their size. Of the 16 classical barriers on the curves, 8 were under 0.1 eV, and the rest were 0.12 to 2.3 eV. So a high barrier or a small cross-section here doesn't show that the real capture is slow."}, "known_error": "A random sample, of 69 levels of 25 defects, was repeated in HSE06 in a cell about twice as large, at one k-point. In gaps over 2 eV the levels moved by 0.3% of the gap on average, the relaxation energies by 1.5% of their mean and the barriers by 5% of theirs. In narrower gaps those were 1.3%, 7% and 27%, the last mostly in a few cases. Cross-sections typically moved under twofold, but at worst by over 10⁵ (in Ge). By the later, fuller set of those repeats, about one in nine distances between the minima, and one in seven Huang–Rhys factors, moved by 10% or more. Searching 26 crossings in all coordinates changed their barriers by about 20% of their mean, and lowered 5 by over 0.1 eV. In a small cell, VASP's HSE06 repeated 172 sums of the two relaxation energies to 0.3% of their mean in the wider gaps, and to 0.5% in the narrower. In one more it ended in another electronic state, and was 55% higher. A barrier that rests on an extended curve is rough. Searching 61 defects again, with three times the random moves, found a lower state at 7 of their 183 stable charges (4%).", "definitions": "Q is the mass-weighted distance along the straight line from the higher charge's minimum (x = 0) to the lower's (x = 1). A charge's relaxation energy is its energy at the other's structure above its own minimum. Its phonon energy is from the cell's curvature along Q about that minimum, and its Huang–Rhys factor counts the phonons in its relaxation. A barrier on the curves is the least classical energy at which the two states meet, with the carrier at its band's edge. Tunnelling or a crossing off the line can make a real activation energy far lower, and a repulsive centre's field adds to it. Marcus's is (released − λ)²/4λ, for the mean relaxation energy λ, where the two are within twofold. A capture is inverted if it releases more than the final charge's relaxation energy. Light's energies are vertical ones, between the level and that band's edge. They're given where they lie in the gap and both charges keep the carrier on the defect, and don't show that it glows. A width is at half height, for a Gaussian. It takes one vibration along the line for all those in the cell, and so is narrower than they would give wherever soft and stiff ones both take part. A cross-section is for direct capture by many phonons alone, into one final structure, and is the coefficient over √(3kT/m), with the density-of-states mass. It leaves out capture through excited or hydrogen-like states, other vibrations, Auger capture and light, so a real one can be far larger. The carrier is taken to be in its band, though many oxides trap holes by themselves. A host's atom between the sites, with an empty site beside it, has sometimes just swung aside by about 1 Å, with its bonds whole. A small v is a vacancy.", "band_gap_eV": {"HSE06": 8.11, "DD-r²SCAN": 10.15, "HISS": 9.45, "r²SCAN": 7.15}, "level_above_valence_band_eV": {"HSE06": 4.9, "DD-r²SCAN": 6.06, "HISS": 5.57, "r²SCAN": 4.17}, "distance_between_the_minima_u½Å": {"HSE06": 2.53, "DD-r²SCAN": 2.63, "HISS": 2.64, "r²SCAN": 2.52}, "longest_move_of_an_atom_Å": {"HSE06": 0.28, "DD-r²SCAN": 0.3, "HISS": 0.3, "r²SCAN": 0.28}, "part_of_each_relaxation_energy_from_ions_beyond_the_cell_eV": 0.39, "states": [{"charge": 0, "net_spin_μB": 1, "structure_in_HSE06": "One H lies between the sites, with 2 Al at 1.93 Å and 6 O at 2.03 Å.", "relaxation_energy_eV": {"HSE06": 2.46, "DD-r²SCAN": 2.72, "HISS": 2.73, "r²SCAN": 2.38}, "phonon_energy_meV": {"HSE06": 53, "DD-r²SCAN": 54, "HISS": 54, "r²SCAN": 53}, "Huang_Rhys_factor": {"HSE06": 42.0, "DD-r²SCAN": 47.0, "HISS": 47.0, "r²SCAN": 41.0}}, {"charge": -1, "net_spin_μB": 0, "structure_in_HSE06": "One H lies between the sites, with 2 Al at 1.65 Å.", "relaxation_energy_eV": {"HSE06": 2.41, "DD-r²SCAN": 2.61, "HISS": 2.64, "r²SCAN": 2.36}, "phonon_energy_meV": {"HSE06": 55, "DD-r²SCAN": 55, "HISS": 55, "r²SCAN": 55}, "Huang_Rhys_factor": {"HSE06": 41.0, "DD-r²SCAN": 44.0, "HISS": 45.0, "r²SCAN": 40.0}}], "electron_capture": {"reaction": "H_i(0) + e⁻ → H_i(-1)", "centre": "neutral", "energy_released_eV": {"HSE06": 3.21, "DD-r²SCAN": 4.09, "HISS": 3.88, "r²SCAN": 2.98}, "barrier_on_the_curves_eV": {"HSE06": 0.09, "r²SCAN": 0.05}, "Marcus's_barrier_eV": {"HSE06": 0.06, "DD-r²SCAN": 0.19, "HISS": 0.13, "r²SCAN": 0.04}, "emitted_light_eV": {"HSE06": 0.8, "DD-r²SCAN": 1.48, "HISS": 1.24, "r²SCAN": 0.62}, "its_width_at_0_K_eV": {"DD-r²SCAN": 0.89, "HISS": 0.89}, "absorbed_light_that_frees_the_carrier_eV": {"HSE06": 5.67, "DD-r²SCAN": 6.81, "HISS": 6.61, "r²SCAN": 5.36}, "direct_multiphonon_cross_section_at_300_K_cm²": {"HSE06": 1.2e-14, "DD-r²SCAN": 2.8e-16, "HISS": 1.6e-15, "r²SCAN": 2.5e-14}, "its_range_among_the_hybrids_in_decades": 1.6, "in_HSE06": {"coupling_eV_per_u½Å": 0.12, "coupling_taken_at": "H_i(-1)", "Sommerfeld_factor_at_300_K": 1.0, "coefficient_at_300_K_cm³_per_s": 2.3e-07, "cross_section_cm²": {"150 K": 1.4e-14, "450 K": 1.3e-14}, "its_activation_energy_near_300_K_eV": 0.0}}, "hole_capture": {"reaction": "H_i(-1) + h⁺ → H_i(0)", "centre": "attractive", "energy_released_eV": {"HSE06": 4.9, "DD-r²SCAN": 6.06, "HISS": 5.57, "r²SCAN": 4.17}, "barrier_rests_on_an_extended_curve_in": "HISS and r²SCAN", "Marcus's_barrier_eV": {"HSE06": 0.62, "DD-r²SCAN": 1.08, "HISS": 0.77, "r²SCAN": 0.34}, "emitted_light_eV": {"HSE06": 2.44, "DD-r²SCAN": 3.34, "HISS": 2.83, "r²SCAN": 1.79}, "its_width_at_0_K_eV": {"HSE06": 0.88, "DD-r²SCAN": 0.93, "HISS": 0.94, "r²SCAN": 0.85}, "absorbed_light_that_frees_the_carrier_eV": {"HSE06": 7.31, "DD-r²SCAN": 8.67, "HISS": 8.2, "r²SCAN": 6.53}, "doubts_on_the_cross_section": "The coupling along the line is very weak, as it is where symmetry forbids it, so other vibrations, or a band just past the edge, may carry the capture. An attractive centre often captures much faster through its hydrogen-like states.", "direct_multiphonon_cross_section_at_300_K_cm²": {"HSE06": 1.1e-24, "DD-r²SCAN": "under 1e-24", "HISS": "under 1e-24", "r²SCAN": 3.2e-22}, "in_HSE06": {"coupling_eV_per_u½Å": 0.0001, "coupling_taken_at": "H_i(0)", "Sommerfeld_factor_at_300_K": 15.0, "coefficient_at_300_K_cm³_per_s": 8.5e-18, "cross_section_cm²": {"150 K": "under 1e-24", "450 K": 4.2e-24}}}, "agreement_between_methods": {"the_level_lies": {"in the gap's upper half": "HSE06, DD-r²SCAN, HISS and r²SCAN"}, "the_lower_barrier_on_the_curves_is": {"the electron's": "HSE06, DD-r²SCAN, HISS and r²SCAN"}, "the_electron's_capture_is": {"inverted": "HSE06, DD-r²SCAN, HISS and r²SCAN"}, "the_hole's_capture_is": {"inverted": "HSE06, DD-r²SCAN, HISS and r²SCAN"}, "range_of_λ_among_the_hybrids_as_percent_of_its_mean": 10}, "atoms_in_HSE06": {"orbital_that_takes_the_carrier": "By Löwdin's projections at x = 0.5 and one k-point, which can make like atoms differ, it has 50% on H1 (mostly s), 6% on O4 (mostly p), 6% on O2 (mostly p), 6% on O6 (mostly p), 6% on O1 (mostly p) and 6% on O3 (mostly p), and 1% on the half of the atoms that is furthest from the defect.", "bonds_and_near_distances_that_change_most_Å_from_0_to_-1": ["Al1–H1 1.931 → 1.649", "Al2–H1 1.931 → 1.649", "Al2–O8 1.966 → 2.157", "O9–Al2 1.966 → 2.157", "Al2–O10 1.966 → 2.157", "Al1–O7 1.966 → 2.157"], "columns": "atom | place at x = 0, in Å from the defect's middle | move to x = 1, in Å | moments at x = 0 and 1, in μB | Bader charges likewise", "nearest_atoms": ["H1 | 0.00 0.00 0.00 | 0.00 0.00 0.00 | 0.41 0.00 | -0.08 -0.78", "Al1 | 0.00 0.00 -1.93 | 0.00 0.00 0.28 | 0.06 0.00 | 2.58 2.57", "Al2 | 0.00 0.00 1.93 | 0.00 0.00 -0.28 | 0.06 0.00 | 2.58 2.57", "O1 | 1.70 -0.11 -1.11 | 0.10 0.00 -0.02 | 0.06 0.00 | -1.71 -1.73", "O2 | 0.94 1.42 1.11 | 0.05 0.09 0.02 | 0.06 0.00 | -1.71 -1.73", "O3 | -1.70 0.11 1.11 | -0.10 0.00 0.02 | 0.06 0.00 | -1.71 -1.73", "O4 | -0.94 -1.42 -1.11 | -0.05 -0.09 -0.02 | 0.06 0.00 | -1.71 -1.73", "O5 | 0.76 -1.52 1.11 | 0.05 -0.09 0.02 | 0.06 0.00 | -1.71 -1.73", "O6 | -0.76 1.52 -1.11 | -0.05 0.09 -0.02 | 0.06 0.00 | -1.71 -1.73", "O7 | 0.73 -1.26 -3.25 | 0.00 -0.01 0.02 | 0.00 0.00 | -1.73 -1.72", "O8 | 1.46 0.00 3.25 | 0.01 -0.01 -0.02 | 0.00 0.00 | -1.73 -1.72", "O9 | -0.73 1.26 3.25 | 0.00 0.01 -0.02 | 0.00 0.00 | -1.73 -1.72", "O10 | -0.73 -1.26 3.25 | -0.01 -0.01 -0.02 | 0.00 0.00 | -1.72 -1.72"]}, "curves_in_HSE06": {"columns": "x | Q in u½Å | the cell's energy in eV above its own minimum, of H_i(0) | of H_i(-1). Brackets mark a point that the curve leaves out, as one charge's electrons are changing their state there or before it, and a dash one that wasn't obtained.", "points": ["-1.06 | -2.68 | 2.607 | (6.886)", "-0.79 | -1.98 | 1.407 | (5.478)", "-0.52 | -1.31 | 0.606 | 4.222", "-0.26 | -0.65 | 0.145 | 3.051", "0.00 | 0.00 | 0.000 | 2.015", "0.25 | 0.63 | 0.134 | 1.169", "0.50 | 1.26 | 0.530 | 0.534", "0.75 | 1.89 | 1.178 | 0.137", "1.00 | 2.53 | 2.070 | 0.000", "1.25 | 3.17 | 3.213 | 0.152", "1.50 | 3.79 | 4.538 | 0.616", "1.75 | 4.41 | (5.960) | 1.419", "1.99 | 5.03 | – | 2.626"]}, "host_crystal": {"primitive_cell_Å": ["-4.7596 0.0000 0.0000", "2.3798 -4.1219 0.0000", "-2.3798 1.3740 4.3321"], "supercell_matrix": [[-2, -3, -1], [0, 2, -1], [3, 0, -1]], "nearest_image_Å": 12.7, "means_over_directions_in_r²SCAN": {"optical_permittivity": 3.1, "static_permittivity": 10.1, "mean_longitudinal_optical_phonon_meV": 108}, "masses_of_one_band_and_valley_in_HSE06": {"electron": {"density_of_states": 0.38, "harmonic_mean": 0.38}, "hole": {"density_of_states": 2.1, "harmonic_mean": 0.9}}}, "notes_on_the_results": {"notes_with_values_in_HSE06_unless_they_name_another_method": ["H_i(0) is never the lowest charge (a negative U), by at least 0.58 eV: +1 and -1 are equal at 5.49 eV from the valence band's edge."]}, "run_times": ["HSE06 relaxation and search for lower electronic states in our DFT code, 2 runs (191 atoms): 18 to 22 s each on one H200.", "HSE06 relaxation and search for lower electronic states in our DFT code (191 atoms): 24 s on one H100.", "HSE06 in our DFT code: both charges' relaxations, the points of both curves, and the searches for lower electronic states (191 atoms): 134 s on one H200.", "HSE06 relaxation of the perfect supercell, and band edges in the primitive cell, in our DFT code (190 atoms): 22 s on one H200.", "HSE06 electron–phonon couplings with the band edges in our DFT code (191 atoms): 108 s on one H200.", "DD-r²SCAN in our DFT code: both charges' relaxations, the points of both curves, and the searches for lower electronic states (191 atoms): 213 s on one H200.", "DD-r²SCAN relaxation of the perfect supercell, and band edges in the primitive cell, in our DFT code (190 atoms): 14 s on one H200.", "HISS in our DFT code: both charges' relaxations, the points of both curves, and the searches for lower electronic states (191 atoms): 241 s on one H200.", "HISS relaxation of the perfect supercell, and band edges in the primitive cell, in our DFT code (190 atoms): 28 s on one H200.", "r²SCAN in our DFT code: both charges' relaxations, the points of both curves, and the searches for lower electronic states (191 atoms): 416 s on 32 vCPUs (AMD EPYC).", "r²SCAN relaxation of the perfect supercell, and band edges in the primitive cell, in our DFT code (190 atoms): 12 s on 32 vCPUs (AMD EPYC)."]}